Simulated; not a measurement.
{"formula": "Au2Bi", "space_group": "Fd-3m", "property": "phonon-limited electrical resistivity", "method": {"name": "Harmonic phonons and their coupling to the electrons by linear response in r²SCAN, without spin–orbit coupling, and then the Boltzmann equation, whose result our own script scales to the converged plasma energy", "program": "dft", "known_error": "In our tests it gave 0.35 to 1.6 times the measured resistivities of 37 compounds, and typically 0.85 times."}, "notes": ["The mesh of phonons stands for a supercell 11 Å wide. The electrons' smearing of 0.4 eV, with which the phonons were calculated, can hide a weak charge-density wave. For the sums over the Fermi surface, the phonons and their coupling were interpolated onto a much denser mesh.", "The wire is a square one along an edge of the cubic cell, whose walls scatter every electron diffusely. Wires in other directions may differ: in our two tests on cubic metals, they gave up to 7% more in NiAl, and about twice as much in ReO₃.", "The mean free path isn't scaled to the converged plasma energy, and its convergence with the mesh for the Fermi surface wasn't checked. With an eighth of the points on the mesh for the Fermi surface, the resistivity comes out within 1%, and the wire's differs by under 1%. The full mesh's density of states is within 3% of the converged one. The phonons' own mesh wasn't refined.", "Spin–orbit coupling is left out, which may matter with Au and Bi.", "In our tests on 20 superconductors, λ in r²SCAN was typically 1.5 times the value inferred from experiment."], "values": {"resistivity_300K_microohm_cm": 65, "resistivity_rise_300K_percent_per_K": 0.34, "resistivity_77K_microohm_cm": 16, "resistivity_of_8nm_wire_along_best_of_three_axes_300K_microohm_cm": 87, "current_weighted_mean_free_path_300K_nm": 3.7, "drude_lifetime_300K_fs": 3.9, "electronic_thermal_conductivity_by_wiedemann_franz_300K_W_per_m_K": 11, "plasma_energy_eV": 4.4, "root_mean_square_fermi_speed_1e6_m_per_s": 0.87, "states_of_both_spins_at_fermi_level_per_eV_per_atom": 0.21, "electron_phonon_coupling_lambda": 1.08, "transport_electron_phonon_coupling": 1.1, "phonon_energy_below_which_half_of_the_transport_coupling_lies_meV": 3.5, "phonon_energy_below_which_half_of_the_resistivity_at_77K_lies_meV": 3.5}, "structure": {"origin_choice": 2, "cell": {"a": 8.026}, "sites": [["Au", "16c", 0, 0, 0], ["Bi", "8b", 0.375, 0.375, 0.375]], "relaxed_in": "r²SCAN", "starting_structure": "a measured one from the Crystallography Open Database"}, "ground_state": {"method": "r²SCAN", "program": "dft", "energy_above_hull_meV_per_atom": 27, "magnetic_order": "none"}, "notes_on_the_results": {"notes": ["Half of λ_tr comes from phonons under 3.5 meV. Phonons this soft may be real, or too soft. In our test, r²SCAN gave Cd such phonons, and two to three times its measured resistivity.", "In μΩ cm, the resistivity is 1207 times the transport coupling, λ_tr, over the square of the plasma energy in eV, times 1.00 for how fully 300 K excites the phonons, and times 0.96 for the rest: the current favours the states that scatter least, and the bands change within kT of the Fermi level. The rise with temperature and the value at 77 K are by Ziman's formula, which at 77 K lay 10 to 80% above the full Boltzmann equation in our tests."]}, "run_times": {"this_property": ["r²SCAN single point (6 atoms, 4×4×4 k-mesh): 6 s on 4 vCPUs (AMD EPYC).", "r²SCAN relaxation, 2 runs (6 atoms, 2 steps): 9 s (7×7×7 k-mesh) and 9 s (9×9×9 k-mesh) on 4 vCPUs (AMD EPYC).", "r²SCAN DFPT electron–phonon coupling with its ground state, Boltzmann resistivity and Eliashberg equations (6 atoms, 6×6×6 k-mesh, 2×2×2 q-mesh, 16×16×16 fine k- and q-mesh): 7.3 min on 16 vCPUs (AMD EPYC).", "Together these used 2.0 vCPU-hours."]}}